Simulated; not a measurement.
{"formula": "Ba6SrZr(BO3)6", "space_group": "R-3", "property": "point defect", "of": {"defect": "Li on Sr's site"}, "method": {"name": "DD-RSH-CAM supercell at one k-point, with the atoms held where r²SCAN left them after a search in PBEsol, and corrected for its size", "program": "VASP 6.6.1, with our DFT code for the band gap and the permittivities, and pydefect 0.10.1 for the correction", "known_error": "Four deep acceptors' levels were 0.4 to 1.2 eV deeper than measured."}, "notes": ["Charges from +3 to −1 were calculated, in a supercell of 64 atoms whose images lie 9.9 Å apart. There, at one mean-value k-point, away from Γ, VASP relaxed 21 defect structures with PBEsol, and then, with r²SCAN, the best at each charge that the defect held. A relaxation stops, often at its first step in the second functional, once it is predicted to gain under 4 meV more in the first or 8 meV in the second, and that gain is counted. One that runs out of steps may have up to 50 meV left. The size correction (after Kumagai and Oba) uses a static permittivity of 11.6 to 12.1 by axis.", "VASP then ran DD-RSH-CAM on three of the defect's structures and on the perfect cell, with the atoms held. Those are the states that were stable in r²SCAN or might become so, and the hybrid hasn't tested any other charge. The valence-band top is the perfect cell's highest level, moved by r²SCAN's step from its k-point to the true top, and the gap of 8.0 eV is DD-RSH-CAM's by our DFT code. DD-RSH-CAM's share of exact exchange falls from 100% at short range to 32% at long range, which is the inverse of the crystal's electronic permittivity, and is half way between at 0.3 Å. Where a band edge is made of d levels whose shell isn't full, DD-RSH-CAM's gap can be far too wide: by 1 to 3 eV in the monoxides from MnO to NiO (Liu et al., 2020, J. Phys.: Condens. Matter 32, 015502). In our tests it is 0.7 eV too wide in TiO₂, whose shell is empty, and in LiCoO₂, whose cobalt has no moment, it is 6.5 eV where HSE06 gives 4.2.", "Only the nearest neighbours are listed, so longer bonds may be left out.", "The remaining notes are on the crystal's structure and ground state.", "The gap in r²SCAN is typically 20 to 30% too narrow, by our tests."], "caution": "Some of these results are doubtful; see the notes after them.", "structure": {"cell": {"a": 12.982, "c": 9.627}, "sites": [["Ba", "18f", 0.0371, 0.4678, 0.3092], ["Sr", "3a", 0, 0, 0], ["Zr", "3b", 0, 0, 0.5], ["B", "18f", 0.0596, 0.1925, 0.2433], ["O", "18f", 0.0092, 0.2575, 0.1995], ["O", "18f", 0.0377, 0.8692, 0.1605], ["O", "18f", 0.0423, 0.1517, 0.3822]], "relaxed_in": "r²SCAN", "starting_structure": "a calculated one from the Materials Cloud three-dimensional crystals database, as copied in the data set Massive Atomic Diversity"}, "values": {"host_band_gap_eV": 7.97, "stable_charges": [0, -1], "further_charges_may_be_stable": true, "transition_levels": [{"charges": "0/-1", "above_valence_band_eV": 2.4, "below_conduction_band_eV": 5.57}]}, "ground_state": {"method": "r²SCAN", "program": "our DFT code", "energy_above_hull_meV_per_atom": 0, "magnetic_order": "none"}, "notes_on_the_results": {"notes": ["As the Fermi level rises through the gap, the defect's charge goes from 0 to −1. (0/−1) lies 2.40 eV above the valence-band top and 5.57 eV below the conduction-band bottom. No positive state was found to be stable in the gap (but no starting structure put a second hole into the first one's distortion).", "Counting from the valence-band top, the study from r²SCAN's energies, in HSE06's gap of 5.9 eV, has (0/−1) at 1.52 eV. That puts (0/−1) 4.36 eV below HSE06's conduction-band bottom. That study's energy at a charge of 0 isn't plain r²SCAN's, whose self-interaction tends to spread a carrier. The trapped hole's energy is taken from its orbital, as calculated in the same structure without that carrier.", "At a charge of −1, it has 3 O at 2.04 to 2.08 Å, where Sr had 6 O at 2.52 Å (of which 3 O are now 3.01 to 3.06 Å away), and lies 0.6 Å off the site. At a charge of 0, with one unpaired electron and 75% of the atoms' spin on one O, it has 3 O at 2.02 to 2.05 Å, where Sr had 6 O at 2.52 Å (of which 3 O are now 2.85 to 3.07 Å away), and lies 0.7 Å off the site.", "At a charge of 0, DD-RSH-CAM leaves a force of 1.9 eV/Å, net of any in the perfect cell, on an atom, so that state might gain up to some tenths of an eV by relaxing. With self-interaction taken out, the study in r²SCAN traps a hole 1.52 eV from the valence-band top, at a charge of 0. Methods can differ by half an eV or more on such a carrier, even on one structure.", "At a charge of +3, r²SCAN's own state would be stable. It is left out, since this method can't put a further hole's energy on the same footing as the trapped first one's, so the defect may well turn positive."]}, "run_times": {"this_property": ["Our DFT code, r²SCAN DFPT permittivity and Born charges with their ground state (32 atoms, 3×3×3 k-mesh, further k-points of its own for the field's response): 21 s on 16 vCPUs (AMD EPYC).", "Our DFT code, RPA@r²SCAN dielectric matrix at one q-point with its ground state (32 atoms, 1 k-point, 1,954 empty bands, 150 eV screening cutoff): 53 s on 16 vCPUs (AMD EPYC).", "Our DFT code, DD-RSH-CAM single point (32 atoms, 3×3×3 k-mesh): 2.3 min on 16 vCPUs (AMD EPYC).", "Our DFT code, DD-RSH-CAM's screened stand-in single point with band energies (32 atoms, 3×3×3 k-mesh, bands at 2 k-points): 3.4 min on 16 vCPUs (AMD EPYC).", "Our DFT code, r²SCAN single point (32 atoms, 3×3×3 k-mesh): 8 s on 4 vCPUs (AMD EPYC).", "Our DFT code, HSE06 single point with band energies (32 atoms, 3×3×3 k-mesh, bands at 2 k-points): 2.4 min on 16 vCPUs (AMD EPYC).", "Our DFT code, r²SCAN single point with band energies (32 atoms, 54 k-points, bands at 4 k-points): 21 s on 4 vCPUs (Intel Xeon 6975P-C).", "Our DFT code, r²SCAN DFPT Γ-point phonons, permittivity and Born charges with their ground state (32 atoms, 3×3×3 k-mesh, further k-points of its own for the field's response): 65 s on 16 vCPUs (AMD EPYC).", "pydefect, finite-size charge corrections, 34 runs: 2 to 5 s each on 4 vCPUs, summing to 1.8 min.", "Its runs, timed or not, include those on the perfect crystal, and the semilocal search for the defect's structures."]}}